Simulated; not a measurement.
{"formula": "Cu2MgIn2S5", "space_group": "Cm", "property": "surface energy and band edges", "of": {"face": "(2 0 -1)", "terminations": ["half a plane of Cu, with S at 0.72 Å and In at 1.17 Å beneath it as cut", "half a plane of Cu, with S at 0.30 Å beneath it as cut"]}, "method": {"name": "r²SCAN on a slab, with HSE06 for the band edges that are marked so", "program": "dft", "known_error": "In our tests on ten faces, ionisation energies were on average 0.4 eV off in HSE06 and 0.8 in r²SCAN, and up to 1.1 and 1.7 too low (MgO), and seven faces' affinities 0.3 and 0.4 eV off on average, and up to 0.9 and 1.2; the surface energy is untested."}, "notes": ["The band edges given are the crystal's own.", "The surface stress is rough: in our test on one face of a metal, it went from 0.8 to 1.9 N/m with the mesh and the thickness.", "The cut leaves half of one plane on each side, and a face that ends in a whole plane can have very different values.", "The cut breaks 7.4 Cu–S (2.30 to 2.35 Å) and 4.9 In–S (2.51 Å) bonds per nm², for the two new faces together.", "The slab's two sides differ, so its energy and stress are their means, and any pair of numbers is in the order of the terminations.", "The slab is bare and stoichiometric. A learned potential (PET-OMat) chose its cut and starting positions, from which r²SCAN relaxed it, with its middle held. A reconstruction may have been missed.", "The remaining notes are on the crystal's structure and ground state.", "r²SCAN puts Cu's and Ag's filled d levels too high, so such a compound's gap is typically 0.6 to 1.1 eV too narrow, and can close."], "caution": "Some of these results are doubtful; see the notes after them.", "values": {"mean_surface_energy_J_per_m2": 0.65, "ionisation_energy_eV": [4.47, 5.68], "electron_affinity_eV": [4.05, 5.26], "ionisation_energy_hse06_eV": [4.54, 6.48], "electron_affinity_hse06_eV": [3.29, 5.23], "work_function_eV": [4.52, 5.72], "mean_tensile_surface_stress_averaged_over_directions_N_per_m": 0.3, "outer_atoms_move_out_from_slab_middle_A": [{"Cu": -1.1}, {"Cu": -0.99}]}, "structure": {"cell": {"a": 20.493, "b": 3.955, "c": 5.513, "beta": 105.53}, "sites": [["Cu", "2a", 0, 0, 0], ["Cu", "2a", 0.1956, 0, 0.1993], ["Mg", "2a", 0.4039, 0, 0.4137], ["In", "2a", 0.596, 0, 0.6058], ["In", "2a", 0.7974, 0, 0.8161], ["S", "2a", 0.0983, 0, 0.3319], ["S", "2a", 0.2946, 0, 0.5332], ["S", "2a", 0.4984, 0, 0.7833], ["S", "2a", 0.6975, 0, 0.9841], ["S", "2a", 0.904, 0, 0.1547]], "relaxed_in": "r²SCAN", "starting_structure": "a calculated one, made by putting other elements into a structure from the Materials Project or the Crystallography Open Database and relaxing it with the learned potential PET-OMat", "slab": {"atoms": 80, "thickness_A": 21.2, "surface_cell": {"a": 7.91, "b": 10.44, "gamma": 79.1}}}, "ground_state": {"method": "r²SCAN", "program": "dft", "energy_above_hull_meV_per_atom": 23, "magnetic_order": "none"}, "notes_on_the_results": {"notes": ["Relaxing forms new S–S bonds of 2.17 Å.", "It moves In atoms by up to 1.6 Å, so the values are of a face that has rearranged, and may no longer end as it was cut.", "The slab has next to no gap, because its faces have states of their own or charge passes between them. Moments or a larger reconstruction could open a gap and lower the energy.", "HSE06 was run on a mesh that is coarse for a slab with no gap, so its band edges are less sure.", "HSE06 changes the step in potential across the face by 0.6 eV, far more than usual, so its band edges are less sure.", "Another cut of this face, which the learned potential puts about as low or lower, wasn't calculated to the end or failed a check."]}, "run_times": {"this_property": ["The learned potential PET-OMat, first guess at the structure, which DFT may not use (10 atoms): 9 s on 4 vCPUs (Intel Xeon).", "The learned potential PET-OMat, screening and relaxations of candidate slabs, 5 runs (at most 128 atoms): from 34 s (1 face) to 6.3 min (15 faces) on 16 vCPUs, summing to 11 min.", "r²SCAN single point, 26 runs: from 10 s (20 atoms, 84 k-points) to 5.5 min (80 atoms, 42 k-points, cell with vacuum) on 16 vCPUs, summing to 50 min.", "r²SCAN single point, 2 runs (10 atoms, 192 k-points): 22 to 30 s each on 4 vCPUs (AMD EPYC).", "r²SCAN single point, 2 runs: 42 s (10 atoms, 162 k-points) and 2.1 min (60 atoms, 9 k-points, cell with vacuum) on 4 vCPUs.", "r²SCAN single point, 2 runs: 12 s (20 atoms, 84 k-points) and 43 s (10 atoms, 980 k-points) on 16 vCPUs (AMD EPYC).", "r²SCAN relaxation in a fixed cell (60 atoms, 6 k-points, cell with vacuum, 5 steps): 60 s on 16 vCPUs (AMD EPYC).", "r²SCAN relaxation in a fixed cell, 4 runs (cell with vacuum): from 85 s (60 atoms, 20 k-points, 5 steps) to 3.9 min (80 atoms, 20 k-points, 8 steps) on 16 vCPUs, summing to 9.8 min.", "r²SCAN single point with band energies, 2 runs (cell with vacuum): 2.0 min (90 atoms, 9 k-points, bands at 14 k-points) and 5.0 min (80 atoms, 42 k-points, bands at 17 k-points) on 16 vCPUs (AMD EPYC).", "r²SCAN single point with band energies, 2 runs (10 atoms, 100 k-points, bands at 1 k-point): 11 to 16 s each on 4 vCPUs.", "HSE06 single point, 3 runs: from 26 s (10 atoms, 100 k-points) to 5.5 min (60 atoms, 4 k-points, cell with vacuum) on 16 vCPUs, summing to 10 min.", "Together these used 24 vCPU-hours.", "These runs were for 8 cuts of its faces together."]}}